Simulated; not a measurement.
{"formula": "Ba2MnPdO6", "space_group": "R-3m", "property": "effective masses", "method": {"name": "r²SCAN+U without spin–orbit coupling or phonons, as the bare bands' conductivity masses, averaged over each edge's carriers at 300 K", "program": "The DFT code and BoltzTraP2 26.3.1"}, "notes": ["A carrier's mass is the harmonic mean over directions.", "The distance to the next band is the least at one k-point, among the states within 0.1 eV of the edge.", "The masses are averaged over magnetic domains.", "The moments are held in their order, which a real crystal may have lost at 300 K. Another order, even of nearly the same energy, can halve or double a heavy mass.", "These masses can depend strongly on the U, and with the same U two codes differed by a quarter in one of our tests. Real carriers in such a crystal may hop as small polarons, which are left out.", "The remaining notes are on the crystal's structure and ground state.", "In our tests on oxides, the gap in r²SCAN with a U missed measured ones by 0.5 eV on average, and was about as often too wide as too narrow.", "r²SCAN+U can choose the wrong magnetic order, or give one to a crystal that really has none."], "caution": "Some of these results are doubtful; see the notes after them.", "structure": {"cell": {"a": 5.717, "c": 28.336}, "sites": [["Ba", "6c", 0, 0, 0.1227], ["Ba", "6c", 0, 0, 0.2902], ["Mn", "3a", 0, 0, 0], ["Mn", "3b", 0, 0, 0.5], ["Pd", "6c", 0, 0, 0.4099], ["O", "18h", 0.149, 0.851, 0.4574], ["O", "18h", 0.1569, 0.8431, 0.04]], "relaxed_in": "r²SCAN+U (U = 1.7 eV on Mn)", "starting_structure": "a calculated one from the Alexandria database"}, "values": {"electron_mass_mₑ": 2.8, "electron_masses_by_direction_mₑ": {"in the ab plane": 3.1, "along c": 2.4}, "electron_density_of_states_mass_mₑ": 4.1, "effective_density_of_conduction_states_at_300_K_per_cm3": 2e+20, "distance_to_the_next_conduction_band_of_its_spin_eV": 0.12, "hole_mass_mₑ": 17, "hole_masses_by_direction_mₑ": {"in the ab plane": 14, "along c": 31}, "hole_density_of_states_mass_mₑ": 13, "effective_density_of_valence_states_at_300_K_per_cm3": 1.1e+21, "distance_to_the_next_valence_band_of_its_spin_eV": 0.01}, "ground_state": {"method": "r²SCAN+U", "program": "dft", "energy_above_hull_meV_per_atom": 52, "magnetic_order": "antiferromagnetic", "kind_of_order_is_decided_in_this_method": false}, "notes_on_the_results": {"notes": ["The gap of these bands, 0.61 eV, is well under HSE06's, 1.69, but HSE06 can overstate the gaps of such compounds, so either may be the nearer.", "The magnetic cell is twice as large as the crystal's primitive cell. That folds the bands, so the next band can be the same one, brought from another wavevector.", "The remaining notes are on the crystal's structure and ground state.", "The magnetic order is undecided, since the lowest states are too close to rank with confidence."], "on_the_method": {"known_error": "We have no test on magnets or on bands as narrow as its holes', whose masses depend strongly on the functional and the U, and whose real carriers often hop as small polarons."}}, "run_times": {"this_property": ["r²SCAN+U single point with band energies, 8 runs (40 atoms, 100 k-points, spin-polarised): from 40 s (bands at 1 k-point) to 3.0 min (bands at 270 k-points) on 16 vCPUs, summing to 18 min.", "BoltzTraP2, band interpolation and Boltzmann transport (40 atoms, 24 bands, 495 irreducible k-points): 7 s on 4 vCPUs (Intel Xeon).", "Together these used 4.7 vCPU-hours."]}}